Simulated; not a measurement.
{"formula": "PdTe2", "space_group": "Cmc2_1", "property": "optical response and colour of a metal", "method": {"name": "r²SCAN+rVV10", "program": "dft", "known_error": "In our tests on 21 metals, its reflectance near 633 nm missed the measured one by 4 percentage points in the median, but by 19 to 28 in copper, TiN and AuAl₂, and in an earlier test by 38 in VN."}, "notes": ["The spectrum is that of independent particles, without local fields or spin–orbit coupling. The free electrons' damping isn't calculated, but taken as 0.1 eV. The transitions between bands are smeared by 0.1 eV, and their lifetimes, which would smooth peaks and dips, are left out.", "A reflectance is a flat surface's at normal incidence, and the colour is that of its mirror reflection in daylight. They and ε are means over polarisations. The film is free-standing and has that mean ε, and the sunlight is AM1.5G. The sphere is far smaller than the wavelength, and a value for a range is a mean over photon energy.", "Local fields would change ε most for light polarised perpendicular to its layers.", "The lowest plasmon is taken as the first energy at which ε₁ rises through zero with an ε₂ under 2, or under 5 if that zero is sharp. The strongest peak of energy loss can lie far higher. Over 8 eV ε₁ often grazes zero, so the plasmon can be many eV wide, and another zero could have counted. Its energy hasn't been tested against measurement."], "caution": "The crystal's structure or ground state is in some doubt; see the notes after the results.", "values": {"unscreened_plasma_energy_of_free_electrons_eV": 3.53, "least_unscreened_plasma_energy_over_polarisations_eV": 3.4, "polarisation_of_plasmon_and_onset": "none, as they are those of the mean ε", "lowest_plasmon_eV": 17.6, "interband_onset_eV": null, "reflectance_percent": {"450 nm": 68, "550 nm": 69, "633 nm": 66, "650 nm": 66}, "permittivity_at_633_nm": {"ε1": -10, "ε2": 31}, "interband_ε2": {"0.5 eV": 67, "0.75 eV": 53, "1 eV": 50, "1.25 eV": 32, "1.5 eV": 32, "2 eV": 29, "3 eV": 7.5, "5 eV": 2.8}, "plasmonic_quality_−ε1/ε2_at_633_nm": 0.33, "colour_CIELAB": {"L*": 86, "a*": -2, "b*": 0, "C*": 2}, "sunlight_absorbed_by_an_opaque_piece_percent": 34, "daylight_through_a_10_nm_film_percent": 17, "width_of_hyperbolic_range_eV": 0.0, "absorption_of_a_small_sphere_in_water_um2_per_um3": {"400 to 700 nm": 15, "700 to 1350 nm": 4.0}, "mean_interband_ε2_from_800_to_2500_nm": 46}, "measured": ["Measured on Te2Pd (P-3m1): plasma energy 4.5 eV (roughly, in the basal plane, at a low temperature, from the optical conductivity's spectral weight, on a single crystal).", "Measured on PdTe2 (P-3m1): plasma energy 4.5 eV (in the basal plane, 10 K, infrared reflectivity)."], "structure": {"cell": {"a": 4.011, "b": 6.955, "c": 11.019}, "sites": [["Pd", "4a", 0, 0.1643, 0], ["Te", "4a", 0, 0.1691, 0.3747], ["Te", "4a", 0, 0.5024, 0.6256]], "relaxed_in": "r²SCAN+rVV10", "starting_structure": "a calculated one from the Open Quantum Materials Database"}, "ground_state": {"method": "r²SCAN+rVV10", "program": "dft", "energy_above_hull_meV_per_atom": 33, "magnetic_order": "none"}, "notes_on_the_results": {"notes": ["The free electrons' plasma energy is 3.53 eV (3.4 along a, 3.5 along b and 3.7 along c). The mean ε₁ first rises through zero at 0.38 eV, but with an ε₂ of 75 that is too damped to count as a plasmon. The lowest zero that is sharp, or has little loss, is the plasmon at 17.60 eV.", "Up to 8 eV, the mean ε₂ of the transitions between bands has local peaks of 67 at 0.6 eV and 6.9 at 6.5 eV. It is already over 1 at 0.3 eV, the lowest energy that is looked at, so no onset is given. A clear window, in which it stays under 1 just above the plasmon, is looked for only where the plasmon lies under 5 eV.", "At 633 nm, depending on the polarisation, it reflects 67% along a, 68% along b and 64% along c, a contrast of 3 points by the unrounded values.", "Between 0.5 and 5 eV, a small sphere of it in water absorbs with its most prominent peak at 3.86 eV, where its cross-section for each volume is 126 μm² per μm³ and ε is −2.9 + 2.8i for the polarisation that absorbs most. The sphere's plasmon needs ε₁ near −3.5 and a small ε₂.", "From 6.54 eV to 7.54 eV, ε₁ is negative for one polarisation and positive for another, and that is the widest of several such stretches. But to count as hyperbolic it has to be larger in size than ε₂ in both, and no such range is 0.05 eV wide. Within that stretch it comes nearest at 6.65 eV, where ε is −1.5 + 7.8i along a, −1.4 + 7.8i along b and 0.74 + 3.8i along c.", "The remaining notes are on the crystal's structure and ground state.", "The crystal's relaxation moved far from the starting structure.", "The crystal's structure is within 0.1 Å of space group P6_3mc.", "The crystal lies 33 meV per atom above another structure of this formula, a measured one (COD 2004955) in space group P-3m1."]}, "run_times": {"this_property": ["r²SCAN+rVV10 single point with independent-particle optics (6 atoms, 384 k-points, 96-point k-mesh for the optics, 104 bands, k·p interpolation between the k-points): 1.9 min on 4 vCPUs (AMD EPYC)."]}}